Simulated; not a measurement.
{"formula": "Ta3SIBr6", "space_group": "P3m1", "property": "relaxed structure and formation energy", "method": {"name": "r²SCAN+rVV10", "program": "dft", "known_error": "On layered crystals in our tests, it missed measured formation enthalpies by 0.08 eV per atom and volumes by 1.9% on average. Its competing phases and elements may have used any of our builds. Put on one zero, their energies agreed within 0.13 meV per atom in nine of ten, but about one magnetic run in fifty ended in another state."}, "notes": ["A learned potential took the relaxation's first steps, and DFT finished it. No distortion of lower symmetry was looked for, except any that an order of spins or orbitals brings, so the crystal may be unstable against one.", "The values with spin–orbit coupling rest on a further run, with no atom moved. All the others leave it out.", "The hull is built from a list of measured and predicted phases of these elements, in the same method. Most of those were relaxed by a learned potential and then loosely by DFT, which in a few left the potential's cell as it was.", "In our tests the cohesive energies of 22 transition metals missed by 0.4 eV per atom on average, and a compound carries its elements' errors in proportion.", "A label such as Br1 counts that element's sites, in the structure's order.", "Our list of phases has no other structure of this formula, so none was compared."], "caution": "Some of these results are doubtful; see the notes after them.", "structure": {"cell": {"a": 7.173, "c": 6.367}, "sites": [["Ta", "3d", 0.1323, 0.8677, 0], ["S", "1a", 0, 0, 0.2753], ["I", "1b", "1/3", "2/3", 0.7512], ["Br", "3d", 0.5016, 0.4984, 0.2201], ["Br", "3d", 0.8322, 0.1678, 0.7352]], "relaxed_in": "r²SCAN+rVV10", "before_relaxation": {"source": "a calculated one, made by putting other elements into a structure from the Materials Project or the Crystallography Open Database and relaxing it with the learned potential PET-OMat", "space_group": "P3m1", "cell": {"a": 7.275, "c": 6.87}, "sites": [["Ta", "3d", 0.1324, 0.8676, 0], ["S", "1a", 0, 0, 0.2537], ["I", "1b", "1/3", "2/3", 0.7715], ["Br", "3d", 0.5003, 0.4997, 0.2027], ["Br", "3d", 0.8349, 0.1651, 0.7515]]}}, "values": {"formation_energy_eV_per_atom": -1.029, "energy_above_hull_meV_per_atom": 3, "cohesive_energy_eV_per_atom": 4.52, "band_gap_eV": 1.0, "gap_is_direct": true, "least_direct_gap_eV": 1.0, "density_g_per_cm3": 6.91, "volume_Å3_per_atom": 25.79, "magnetic_order": "none", "formation_energy_with_spin_orbit_eV_per_atom": -1.021, "band_gap_with_spin_orbit_eV": 1.01, "least_direct_gap_with_spin_orbit_eV": 1.01, "dimensions_of_bonding": 2, "is_polar": true, "nearest_neighbours_Å": {"Ta–S": 2.4, "Ta–Br": 2.54, "Ta–I": 2.96}, "neighbours": {"Ta": "1 S at 2.40 Å, 4 Br (2 at 2.54 and 2 at 2.71 Å), 2 Ta at 2.85 Å and 1 I at 2.96 Å [TaSBr₄I octahedron, angles 80 to 109°]", "S": "3 Ta at 2.40 Å", "I": "3 Ta at 2.96 Å", "Br1": "2 Ta at 2.71 Å (106° apart)", "Br2": "2 Ta at 2.54 Å (68° apart)"}, "lowest_mixture_of_other_formulas": [{"formula": "Ta3SBr7", "space_group": "Cm", "share_of_atoms": 0.857, "formation_energy_eV_per_atom": -1.094, "structure_is_from": "the Materials Project"}, {"formula": "Ta3SI7", "space_group": "P6_3mc", "share_of_atoms": 0.143, "formation_energy_eV_per_atom": -0.658, "structure_is_by_analogy": true}], "energy_above_that_mixture_meV_per_atom": 3}, "notes_on_the_results": {"notes": ["Through its 1 S, 1 I and 4 Br, Ta shares edges with 4 Ta.", "The strongest bonds, judged by their lengths, form layers, and the shortest contact between those is S–Br at 3.59 Å.", "The formation energy is relative to bcc Ta, orthorhombic S₈, solid I₂ and solid Br₂.", "No lower state came from starting with parallel or opposed spins.", "The band gap is direct, at M.", "At its size, the gap in r²SCAN+rVV10 is typically 20 to 40% too narrow, by our tests, and can be under half the real one."]}, "run_times": {"relaxation_and_ground_state": ["The learned potential PET-MAD, first guess at the structure, which DFT may not use (11 atoms): 15 s on 4 vCPUs (AMD EPYC).", "r²SCAN+rVV10 single point, 5 runs (11 atoms): from 9 s (3×3×3 k-mesh) to 48 s (48 k-points, spin-polarised) on 4 vCPUs (Intel Xeon), summing to 1.8 min.", "r²SCAN+rVV10 relaxation, 2 runs (11 atoms): 8 s (162 k-points, 2 steps) and 13 s (80 k-points, 8 steps) on 16 vCPUs (Intel Xeon).", "r²SCAN+rVV10 single point with band energies, 2 runs (11 atoms, 48 k-points): 10 s (bands at 9 k-points) and 45 s (bands at 40 k-points) on 4 vCPUs (Intel Xeon).", "r²SCAN+rVV10+SOC single point with band energies (11 atoms, 3×3×3 k-mesh, bands at 9 k-points): 14 s on 16 vCPUs (Intel Xeon).", "Together these used 21 vCPU-minutes."]}}